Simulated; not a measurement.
{"formula": "NaMo3S3", "space_group": "P6_3/m", "property": "optical response and colour of a metal", "method": {"name": "r²SCAN", "program": "dft", "known_error": "In our tests on 21 metals, its reflectance near 633 nm missed the measured one by 4 percentage points in the median, but by 19 to 28 in copper, TiN and AuAl₂, and in an earlier test by 38 in VN."}, "notes": ["The spectrum is that of independent particles, without local fields or spin–orbit coupling. The free electrons' damping isn't calculated, but taken as 0.1 eV. The transitions between bands are smeared by 0.1 eV, and their lifetimes, which would smooth peaks and dips, are left out.", "A reflectance is a flat surface's at normal incidence, and the colour is that of its mirror reflection in daylight. They and ε are means over polarisations. The film is free-standing and has that mean ε, and the sunlight is AM1.5G. The sphere is far smaller than the wavelength, and a value for a range is a mean over photon energy.", "The lowest plasmon is taken as the first energy at which ε₁ rises through zero with an ε₂ under 2, or under 5 if that zero is sharp. The strongest peak of energy loss can lie far higher."], "caution": "Some of these results are doubtful; see the notes after them.", "structure": {"cell": {"a": 8.451, "c": 4.407}, "sites": [["Na", "2c", "1/3", "2/3", 0.25], ["Mo", "6h", 0.0466, 0.1989, 0.25], ["S", "6h", 0.3767, 0.2873, 0.25]], "relaxed_in": "r²SCAN", "starting_structure": "a calculated one, made by putting other elements into a structure from the Materials Project or the Crystallography Open Database and relaxing it with the learned potential PET-OMat"}, "values": {"unscreened_plasma_energy_of_free_electrons_eV": 1.94, "least_unscreened_plasma_energy_over_polarisations_eV": 0.04, "polarisation_of_plasmon_and_onset": "along c", "lowest_plasmon_eV": 0.85, "interband_onset_eV": 1.92, "width_of_clear_window_above_plasmon_eV": 1.08, "reflectance_percent": {"450 nm": 46, "550 nm": 38, "633 nm": 36, "650 nm": 37}, "permittivity_at_633_nm": {"ε1": 15, "ε2": 4.5}, "interband_ε2": {"0.5 eV": 0.0, "0.75 eV": 0.0, "1 eV": 0.01, "1.25 eV": 0.06, "1.5 eV": 2.5, "2 eV": 4.2, "3 eV": 17, "5 eV": 9.5}, "colour_CIELAB": {"L*": 68, "a*": 0, "b*": -8, "C*": 8}, "sunlight_absorbed_by_an_opaque_piece_percent": 63, "daylight_through_a_10_nm_film_percent": 40, "width_of_hyperbolic_range_eV": 0.49, "absorption_of_a_small_sphere_in_water_um2_per_um3": {"400 to 700 nm": 5.2, "700 to 1350 nm": 0.9}, "mean_interband_ε2_from_800_to_2500_nm": 0.31}, "ground_state": {"method": "r²SCAN", "program": "dft", "energy_above_hull_meV_per_atom": 10, "magnetic_order": "none"}, "notes_on_the_results": {"notes": ["The free electrons' plasma energy is 1.94 eV (0.0 across c and 3.4 along c). The plasmon is given for light polarised along c, where the crystal conducts best. With the transitions between bands, the lowest plasmon lies at 0.85 eV, where that polarisation's ε₁ rises through zero and ε₂, with the free electrons' part, is 1.8. By axis, the lowest plasmons are: none under 8 eV across c and 0.85 eV along c.", "Up to 8 eV, the mean ε₂ of the transitions between bands has local peaks of 21 at 2.8 eV, 13 at 3.8 eV and 12 at 5.7 eV. For light polarised along c, the ε₂ of the transitions between bands first reaches 1 at 1.92 eV. It stays under 1 from the plasmon up to 1.92 eV, which is a clear window of 1.08 eV.", "At 633 nm, depending on the polarisation, it reflects 34% across c and 41% along c, a contrast of 8 points by the unrounded values.", "Between 0.5 and 5 eV, a small sphere of it in water absorbs with its most prominent peak at 0.77 eV, where its cross-section for each volume is 11 μm² per μm³ and ε is −3.4 + 2.4i for the polarisation that absorbs most. By 5 eV that cross-section has risen further, to 45. The sphere's plasmon needs ε₁ near −3.5 and a small ε₂.", "From 0.3 eV, the lowest energy that is looked at, to 0.79 eV the crystal is hyperbolic: ε₁ is negative for one polarisation and positive for another, and in both larger in size than ε₂. The loss matters least at 0.50 eV, where ε is 12 + 0.00i across c and −28 + 8.7i along c. Its upper end is set by the negative ε₁, and just beyond it ε is −2.0 + 2.2i along c.", "Its free electrons move almost only along one direction. Such a metal often opens a gap by a Peierls distortion, which needs a larger cell or less symmetry than the relaxation allows.", "The remaining notes are on the crystal's structure and ground state.", "The ground state's bands, in r²SCAN, touch or overlap only slightly, and that functional can close a real gap."]}, "run_times": {"this_property": ["r²SCAN single point with independent-particle optics (14 atoms, 200 k-points, 179 bands, k·p interpolation between the k-points): 2.6 min on 4 vCPUs (Intel Xeon)."]}}